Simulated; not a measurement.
{"formula": "NaCuCdSe2", "space_group": "P2/c", "property": "effective masses", "method": {"name": "r²SCAN without spin–orbit coupling or phonons, as the bare bands' conductivity masses, averaged over each edge's carriers at 300 K", "program": "The DFT code and BoltzTraP2 26.3.1", "known_error": "In our tests against HSE06 with spin–orbit coupling, r²SCAN's mean masses were 8% off for the electrons of 12 semiconductors and 13% off for the holes of nine, which were mostly too light."}, "notes": ["A carrier's mass is the harmonic mean over directions.", "The distance to the next band is the least at one k-point, among the states within 0.1 eV of the edge.", "Coordinates of k are in the reciprocal axes of the conventional cell.", "The remaining notes are on the crystal's structure and ground state.", "r²SCAN puts Cu's and Ag's filled d levels too high, so such a compound's gap is typically 0.6 to 1.1 eV too narrow, and can close."], "values": {"electron_mass_mₑ": 0.33, "electron_masses_by_direction_mₑ": {"at 11° from the normal to the bc plane": 0.24, "at 11° from c": 0.31, "along b": 0.57}, "electron_density_of_states_mass_mₑ": 0.34, "effective_density_of_conduction_states_at_300_K_per_cm3": 5.1e+18, "conduction_bottom_at": "Γ", "distance_to_the_next_conduction_band_eV": 0.16, "hole_mass_mₑ": 0.88, "hole_masses_by_direction_mₑ": {"normal to the bc plane": 0.45, "along b": 1.4, "along c": 2.3}, "hole_density_of_states_mass_mₑ": 1.2, "effective_density_of_valence_states_at_300_K_per_cm3": 3.4e+19, "valence_top_at": "zone-boundary point k = (0.5, 0.5, 0)", "distance_to_the_next_valence_band_eV": 0.35}, "structure": {"cell": {"a": 6.903, "b": 4.875, "c": 7.297, "beta": 102.34}, "sites": [["Na", "2e", 0, 0.2975, 0.25], ["Cu", "2b", 0.5, 0.5, 0], ["Cd", "2f", 0.5, 0.9927, 0.25], ["Se", "4g", 0.2391, 0.2141, 0.9521]], "relaxed_in": "r²SCAN", "starting_structure": "a calculated one from the Alexandria database"}, "ground_state": {"method": "r²SCAN", "program": "dft", "energy_above_hull_meV_per_atom": 62, "magnetic_order": "none"}, "run_times": {"this_property": ["r²SCAN single point with band energies, 2 runs (10 atoms, 40 k-points): 11 s (bands at 47 k-points) and 12 s (bands at 66 k-points) on 4 vCPUs (AMD EPYC).", "r²SCAN single point with band energies, 4 runs (10 atoms, 40 k-points): from 6 s (bands at 263 k-points) to 15 s (bands at 320 k-points) on 16 vCPUs, summing to 44 s.", "BoltzTraP2, band interpolation and Boltzmann transport (10 atoms, 4 bands, 633 irreducible k-points): 30 s on 4 vCPUs (AMD EPYC).", "Together these used 15 vCPU-minutes."]}}